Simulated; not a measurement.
{"formula": "Y6AsP3Se2", "space_group": "C2/m", "property": "orbital make-up of the electronic states", "method": {"name": "r²SCAN, with Löwdin's projections of the states", "program": "our DFT code", "known_error": "In our tests on 61 crystals, our DFT code and VASP agreed within 0.05 eV on a centre and 1 point on a share nine times in ten, but another choice of orbitals often changes a share by 10 to 60% of itself, and typically moves a centre by 0.1 eV, or by 0.3 for an early metal's d and 0.7 for a metal's p."}, "notes": ["Our DFT code projects the states on free atoms' orbitals, made orthogonal by Löwdin's method, and our own script averages over energy, so counts and shares are approximate.", "A shell's centre is the mean energy of the middle 80% of its filled states, over all its element's atoms, and its marks are the means around their 10% and 90% points. Its count includes its share of the bonds, so a formally empty shell has one too.", "Energies are from the Fermi level, and states are counted down to −17 eV. A shell may have gaps between its marks, so its centre is a mean and needn't be a level. Weight in a distant band can pull a mark far out, and the centre too.", "Densities of states are of both spins, and are converged to about 5%, except beside narrow peaks and in dips. Those at the Fermi level are averaged over about 0.1 eV, so beside a steep edge they take in its tail.", "The rest of the states lies in shells that aren't named, such as most elements' outer s, or in no orbital, as between the atoms. Most metals' empty p shells aren't projected on, so their neighbours' counts and shares take in part of that weight.", "The d shell of Y is wide enough to take in part of the neighbours' states, so its weight in the filled states and at the Fermi level can be too high.", "These states are calculated without spin–orbit coupling, which would split Se 4p."], "structure": {"cell": {"a": 17.682, "b": 4.04, "c": 8.135, "beta": 103.71}, "sites": [["Y", "4i", 0.1617, 0, 0.595], ["Y", "4i", 0.1678, 0, 0.0717], ["Y", "4i", 0.4964, 0, 0.2517], ["As", "2a", 0, 0, 0], ["P", "2c", 0, 0, 0.5], ["P", "4i", 0.3322, 0, 0.1668], ["Se", "4i", 0.3321, 0, 0.6639]], "relaxed_in": "r²SCAN", "starting_structure": "a calculated one from the Alexandria database"}, "values": {"filled_shells": {"Y 4d": {"electrons_per_atom": 2.0, "centre_eV": null, "lower_mark_eV": null, "upper_mark_eV": -0.9}, "As 4s": {"electrons_per_atom": 1.5, "centre_eV": -11.08, "lower_mark_eV": -11.4, "upper_mark_eV": -10.4}, "As 4p": {"electrons_per_atom": 4.0, "centre_eV": -2.92, "lower_mark_eV": -4.4, "upper_mark_eV": -2.0}, "P 3p": {"electrons_per_atom": 4.0, "centre_eV": -3.26, "lower_mark_eV": -4.5, "upper_mark_eV": -2.4}, "Se 4p": {"electrons_per_atom": 4.7, "centre_eV": -4.66, "lower_mark_eV": -5.6, "upper_mark_eV": -3.2}}, "states_at_the_fermi_level_per_eV_per_atom": 0.28, "mean_states_per_eV_per_atom_in_ranges_from_the_fermi_level": {"−1.5 to 0 eV": 0.12, "−0.3 to 0 eV": 0.24, "0 to 0.3 eV": 0.3, "0 to 1.5 eV": 0.41}, "shares_at_the_fermi_level_percent": {"Y 4d": 82, "P 3p": 6, "Se 4p": 4, "As 4p": 2, "the rest": 5}, "states_at_the_fermi_level_per_eV_per_atom_of_its_element": {"Y 4d": 0.46, "As 4s": 0.002, "As 4p": 0.082, "P 3p": 0.065, "Se 4p": 0.069}}, "ground_state": {"method": "r²SCAN", "program": "our DFT code", "energy_above_hull_meV_per_atom": 0, "magnetic_order": "none"}, "notes_on_the_results": {"notes": ["Part of Y 4d lies far down, among the s bands, which pull its lower mark down to −9.6 eV, and can pull its centre too, which comes out at −3.76 eV, so neither is given as a value.", "Within 1.5 eV of the Fermi level the density of states, per eV and atom and averaged over about 0.1 eV, is highest (0.61) at the upper end of that range. Within 1.5 eV of the Fermi level it is lowest (0.029) at −1.25 eV."]}, "run_times": {"this_property": ["Our DFT code, r²SCAN single point with density of states (12 atoms, 405 k-points, 2,601-point k-mesh for the density of states): 91 s on 16 vCPUs (AMD EPYC)."]}}